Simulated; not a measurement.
{"formula": "SmZn12", "space_group": "I4/mmm", "property": "orbital make-up of the electronic states", "method": {"name": "r²SCAN, with Löwdin's projections of the states", "program": "our DFT code", "known_error": "In our tests on 61 crystals, our DFT code and VASP agreed within 0.05 eV on a centre and 1 point on a share nine times in ten, but another choice of orbitals often changes a share by 10 to 60% of itself, and typically moves a centre by 0.1 eV, or by 0.3 for an early metal's d and 0.7 for a metal's p."}, "notes": ["Our DFT code projects the states on free atoms' orbitals, made orthogonal by Löwdin's method, and our own script averages over energy, so counts and shares are approximate.", "A shell's centre is the mean energy of the middle 80% of its filled states, over all its element's atoms, and its marks are the means around their 10% and 90% points. Its count includes its share of the bonds, so a formally empty shell has one too.", "In our tests against measurement (in arXiv:1505.05245 and arXiv:2007.11150), r²SCAN put the d states of Zn and Cd 1.6 to 3.2 eV too high.", "Energies are from the Fermi level, and states are counted down to −17 eV. A shell may have gaps between its marks, so its centre is a mean and needn't be a level. Weight in a distant band can pull a mark far out, and the centre too.", "Densities of states are of both spins, and are converged to about 5%, except beside narrow peaks and in dips. Those at the Fermi level are averaged over about 0.1 eV, so beside a steep edge they take in its tail.", "The d shell of Sm is wide enough to take in part of the neighbours' states, so its weight in the filled states and at the Fermi level can be too high.", "The remaining notes are on the crystal's structure and ground state.", "Sm is calculated as trivalent, with its 4f electrons held in the core, so their moment and levels are left out. Its PAW file is pslibrary's, regenerated with an added f projector that was set by agreement with VASP."], "caution": "Some of these results are doubtful; see the notes after them.", "values": {"filled_shells": {"Sm 5d": {"electrons_per_atom": 3.4, "centre_eV": -2.19, "lower_mark_eV": -6.8, "upper_mark_eV": -0.5}, "Zn 3d": {"electrons_per_atom": 10.0, "centre_eV": -7.8, "lower_mark_eV": -8.5, "upper_mark_eV": -7.2}}, "states_at_the_fermi_level_per_eV_per_atom": 0.18, "mean_states_per_eV_per_atom_in_ranges_from_the_fermi_level": {"−1.5 to 0 eV": 0.32, "−0.3 to 0 eV": 0.2, "0 to 0.3 eV": 0.18, "0 to 1.5 eV": 0.21}, "shares_at_the_fermi_level_percent": {"Sm 5d": 22, "Zn 3d": 2, "the rest": 76}, "states_at_the_fermi_level_per_eV_per_atom_of_its_element": {"Sm 5d": 0.52, "Zn 3d": 0.005}}, "structure": {"cell": {"a": 8.796, "c": 5.126}, "sites": [["Sm", "2a", 0, 0, 0], ["Zn", "8f", 0.25, 0.25, 0.25], ["Zn", "8i", 0.3555, 0, 0], ["Zn", "8j", 0.2799, 0.5, 0]], "relaxed_in": "r²SCAN", "starting_structure": "a measured one from the Crystallography Open Database"}, "ground_state": {"method": "r²SCAN", "program": "our DFT code", "energy_above_hull_meV_per_atom": 8, "magnetic_order_without_4f_moments": "none"}, "notes_on_the_results": {"notes": ["Within 1.5 eV of the Fermi level the density of states, per eV and atom and averaged over about 0.1 eV, is highest (0.40) at −0.80 eV. Within 1.5 eV of the Fermi level it is lowest (0.17) at +0.95 eV.", "The rest of the states lies in shells that aren't named, such as most elements' outer s, or in no orbital, as between the atoms. At the Fermi level it is so large that the named shells are a poor description. Most metals' empty p shells aren't projected on, so their neighbours' counts and shares take in part of that weight."]}, "run_times": {"this_property": ["Our DFT code, r²SCAN single point with density of states (13 atoms, 8×8×8 k-mesh, 15×15×15 k-mesh for the density of states): 37 s on 16 vCPUs (AMD EPYC)."]}}